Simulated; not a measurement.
{"property": "core-level binding energies and their shifts (XPS)", "surface": "β-Si₃N₄(0001) with 6.0 NH₂ and 6.0 NH per nm²", "species": "What this step leaves on the surface.", "step": "Co-reactant's ligand exchange, on β-Si₃N₄(0001) with 6.0 NH₂ and 6.0 NH per nm²: first WCl₅ binds at N–H and loses Cl as HCl; and in this step N₂H₄ replaces the grafted group's Cl with NHNH₂, releasing HCl", "equation": "N–WCl₄* + N₂H₄ → N–WCl₃(NHNH₂)* + HCl", "notation": "A star marks what is bound to the surface. The atoms before a grafted atom count the surface's hydrogens that its ligands have taken, and it may be bonded to more.", "molecules": ["WCl₅, tungsten pentachloride", "N₂H₄, hydrazine", "HCl, hydrogen chloride"], "structure_from": "r²SCAN+rVV10 in our DFT code relaxed it, after a search with a learned potential. In that functional the step's energy is +0.35 eV, where a negative one is downhill. That doesn't show that the step occurs, and the product may have lower forms.", "series": ["Core levels after a step on several surfaces: first WCl₅ binds at X–H and loses Cl as HCl; and in this step N₂H₄ replaces the grafted group's Cl with NHNH₂, releasing HCl, changing the surface", "Core levels after a step on β-Si₃N₄(0001) with 6.0 NH₂ and 6.0 NH per nm²: first MCl₅ binds at N–H and loses Cl as HCl; and in this step N₂H₄ replaces the grafted group's Cl with NHNH₂, releasing HCl, changing the central atom M", "Core levels after a step on β-Si₃N₄(0001) with 6.0 NH₂ and 6.0 NH per nm²: first WCl₅ binds at N–H and loses Cl as HCl; and in this step HY replaces the grafted group's Cl with Y, releasing HCl, changing the molecule HY"], "slab": "The slab was cut from the bulk crystal, with five atomic planes. Its lowest layers are held at the bulk's places, and their cut bonds are capped with H. Its top was annealed with the learned potential PET-MAD-S 1.6, and r²SCAN+rVV10 then chose among several forms. Here its cell has 45 Si, 71 N, 47 H, W and 3 Cl in all, on 1.50 nm², which makes 0.67 of the added species per nm². The crystal's own narrow channels run straight through the slab, to its held back.", "definition": "A binding energy is the energy that takes one electron out of that atom's core shell, with the other electrons relaxed and the nuclei held, as in the main line of an X-ray photoelectron spectrum (XPS). It counts from the clean face's vacuum level, with the substrate's own lines held where they are on the clean face, as spectra are aligned in practice. A measured spectrum counts from the sample's Fermi level, and so lies several eV lower, so it's the distances between the lines here, the substrate's included, that compare with one. A shift is this line less the other, so that a positive one is a higher binding energy. Its initial-state part is the change in the depth of the shell's Kohn–Sham level without a hole, and its final-state part is the rest, which is negative where the hole is better screened. Satellites, multiplets and vibrations are left out.", "method": "Plane-wave PAW DFT in VASP 6.6.1, in r²SCAN, HSE06 and PBEsol, all on that one structure, with a cutoff of 450 eV, real-space projectors, Gaussian smearing of 0.05 eV, the Γ point, and the Coulomb kernel cut off across the vacuum. The PAW files are Si_GW, N_GW, H, W_sv_GW and Cl_GW. Each energy is the difference of two self-consistent total energies, with and without the hole (ΔSCF). The hole is spherical and has no spin, and the rest of the core is frozen. The runs are spin-polarised, with the total moment held at 1 μB. The electron leaves the slab. Our own classical correction turns the thin slab, with a hole in every cell, into a thick solid with one hole. It treats the hole as a charge in a layered dielectric (after Komsa and Pasquarello, Phys. Rev. Lett. 110, 095505, 2013), whose permittivity is the slab's own answer to a field in r²SCAN. With a hole the bands' fillings are held, with few or no empty bands, so VASP's warnings of too few bands and of their order are expected. The energy is minimised until a step gains under 3 meV, or for at most 21 steps (twice, if those still gain over 30), in PBEsol from the ground state's orbitals, and then in each other functional from the last one's. That aims at the state which grows out of the ground state, though where the hole pulls an empty level down, electrons can drift into it. Charges are Bader's, from critic2, and count the hole's own. They're only a rough guide to a shift, since a hole makes its atom's basin swell, and the border between two atoms of one element moves easily. So a species' gain of Bader electrons overstates what the hole draws from the slab, most of all where its atom is bonded to the surface. A bond here is a distance within about 0.4 Å of the sum of two covalent radii.", "scale": "The calculation gives only differences, so each functional is made to match one measured line of each element, which no shift depends on: W 4f7/2 at 31.4 eV from the Fermi level in tungsten (as given by the X-Ray Data Booklet), with HSE06 made to match r²SCAN on a smaller cell of it; Cl 2p3/2 at 207.39 eV in HCl gas (as given by Beach, 1985); N 1s at 405.52 eV in NH3 gas (as given by Jana and Herbert, 2023); Si 2p3/2 at 107.1 eV in SiH4 gas (our estimate from the 107.3 eV that Ozaki et al., 2016 give for Si 2p, which we take for the doublet's centre).", "known_errors": "Our lab check was on OH, water and small molecules on oxides, half of them on TiO₂. r²SCAN missed 14 measured shifts between two lines of one element in one sample by 0.30 eV on average, or 11% of their mean size (HSE06 by 0.31 eV and PBEsol by 0.29 eV), and by 1.1 at most, and had the right sign in 14 of the 14 of 0.2 eV or more. It missed 4 distances between lines of unlike elements by 0.34 eV on average, or 0.16% (HSE06 by 0.26 eV and PBEsol by 0.53 eV), and by 0.5 at most. That met our own marks. It had no case like this one, with such a species on this sort of substrate, so these values' errors may be larger. A transition metal's own line in a compound is less sure: r²SCAN missed 6 measured shifts of Ti, Cr, Fe and Co between gases by 0.45 eV on average, or 18% (HSE06 by 0.30 eV). The scale of W is set in a metallic crystal, and carries over to other materials less well. On such scales r²SCAN's binding energies of gases were off from measurements by -0.1 to +0.1 eV for Sn, -1.2 to -0.3 eV for Ti, -1.1 to -0.3 eV for Cr, +0.3 to +0.4 eV for Fe and +0.2 to +0.9 eV for Co (at most 0.3%), and no other element was tested. A distance between such a line and another element's has that error too, and shifts between like compounds should be surer. On the molecules by which we chose the PAW files, r²SCAN's shifts differed on average from those of all-electron PySCF, whose whole core relaxes, by 0.07 eV for W (1%; 4 molecules; 0.03 eV in the final-state part alone), 0.09 eV for Cl (3%; 7 molecules; 0.03 eV in the final-state part alone), 0.04 eV for N (1%; 8 molecules; 0.02 eV in the final-state part alone) and 0.18 eV for Si (7%; 6 molecules; 0.11 eV in the final-state part alone). In tests on a few insulators and semiconductors, a line moved by 0.03 eV on average and 0.16 at most with the holes twice as far apart, at the same coverage (21 holes, in PBEsol); by 0.03 eV on average and 0.10 at most with a thicker slab (9 holes, in PBEsol); by 0.01 eV on average and 0.08 at most with a finer k-mesh (15 holes, in PBEsol); by 0.03 eV on average and 0.13 at most with a cutoff of 600 eV and exact projectors (9 holes, in r²SCAN). Between our thin slabs of one compound, the distance of the substrate's own lines from each other varies by up to about 0.4 eV (0.7 in SrTiO₃). No shift of a surface species from a free molecule was checked against measurements, and such a one also has the error of the face's vacuum level. The lines are for this coverage, and include the field of the species in the other cells. In three PBEsol tests outside metals, a quarter of the coverage moved a line by 0.14 to 0.37 eV, or 14 to 27% of the species' change to the vacuum level. A line also depends on its structure: bonds 0.02 Å shorter moved one molecule's Hf 4f by 0.22 eV.", "substrate": {"about": "Its own lines are of a hole on one atom near the clean slab's middle, which is only 4 Å under its outermost atoms, moved by their initial-state shifts to the mean of that element's atoms there.", "binding_energy_eV": {"Si 2p3/2": {"r²SCAN": 104.67, "HSE06": 104.68, "PBEsol": 104.55}, "N 1s": {"r²SCAN": 400.42, "HSE06": 400.44, "PBEsol": 400.55}}, "standard_deviation_of_those_atoms'_levels_in_r²SCAN_eV": {"Si": 0.05, "N": 0.1}, "electronic_permittivity_in_the_slab's_middle_in_r²SCAN": 4.1, "change_of_the_vacuum_level_from_the_clean_face's_in_r²SCAN_eV": 1.41}, "lines": [{"line": "W 4f7/2", "atom": "W1", "which_is": "W in Cl3H3N2W, bonded to N and 3 Cl, and to N of the surface", "atoms_like_it_with_itself": 1, "bond_lengths_ang": {"N": [1.95], "Cl": [2.37, 2.38, 2.38], "surface N": [1.78]}, "height_over_the_clean_face's_outermost_heavy_atom_ang": 1.7, "doubt": "The atom has a moment, so its measured line is split by the hole's spin, and this is only about the mean of those parts.", "binding_energy_eV": {"r²SCAN": 37.08, "HSE06": 37.27, "PBEsol": 36.76}, "shifts": [{"from": "free WF6's W bonded to 6 F", "eV": {"r²SCAN": -8.79, "HSE06": -9.18, "PBEsol": -8.42}, "initial-state_part_in_r²SCAN_eV": -6.53, "final-state_part_in_r²SCAN_eV": -2.26}], "in_r²SCAN": {"bader_charge_without_and_with_the_hole_e": [2.24, 2.02], "species'_gain_of_bader_electrons_with_the_hole": 0.47, "moment_without_and_with_the_hole_muB": [0.85, 0.79], "correction_for_the_hole's_images_already_included_eV": 2.31}}, {"line": "Cl 2p3/2", "atom": "Cl2", "which_is": "Cl in Cl3H3N2W, bonded to W", "atoms_like_it_with_itself": 3, "bond_lengths_ang": {"W": [2.37]}, "height_over_the_clean_face's_outermost_heavy_atom_ang": 2.3, "binding_energy_eV": {"r²SCAN": 202.14, "HSE06": 202.14, "PBEsol": 202.22}, "shifts": [{"from": "free HCl's Cl bonded to H", "eV": {"r²SCAN": -5.25, "HSE06": -5.25, "PBEsol": -5.17}, "initial-state_part_in_r²SCAN_eV": -2.63, "final-state_part_in_r²SCAN_eV": -2.62}], "in_r²SCAN": {"bader_charge_without_and_with_the_hole_e": [-0.62, 0.04], "species'_gain_of_bader_electrons_with_the_hole": 0.21, "range_of_the_like_atoms'_initial-state_shifts_from_this_one_eV": [-0.17, 0.21], "correction_for_the_hole's_images_already_included_eV": 2.38}}, {"line": "N 1s", "atom": "N3", "which_is": "N in Cl3H3N2W, bonded to H, N and W", "atoms_like_it_with_itself": 1, "bond_lengths_ang": {"H": [1.01], "N": [1.43], "W": [1.95]}, "height_over_the_clean_face's_outermost_heavy_atom_ang": 2.5, "binding_energy_eV": {"r²SCAN": 402.33, "HSE06": 402.34, "PBEsol": 402.44}, "shifts": [{"from": "the substrate's own line", "eV": {"r²SCAN": 1.91, "HSE06": 1.9, "PBEsol": 1.89}, "initial-state_part_in_r²SCAN_eV": 1.69, "final-state_part_in_r²SCAN_eV": 0.22}, {"from": "free N2H4's N bonded to 2 H and N", "eV": {"r²SCAN": -3.63, "HSE06": -3.66, "PBEsol": -3.56}, "initial-state_part_in_r²SCAN_eV": -0.82, "final-state_part_in_r²SCAN_eV": -2.81}], "in_r²SCAN": {"bader_charge_without_and_with_the_hole_e": [-0.88, -0.92], "species'_gain_of_bader_electrons_with_the_hole": 0.24, "correction_for_the_hole's_images_already_included_eV": 2.4}}, {"line": "N 1s", "atom": "N4", "which_is": "N in Cl3H3N2W, bonded to 2 H and N", "atoms_like_it_with_itself": 1, "bond_lengths_ang": {"H": [1.02, 1.02], "N": [1.43]}, "hydrogen_bonds": ["accepted from N, 2.11 Å from the H", "donated to Cl, 2.39 Å from the H"], "height_over_the_clean_face's_outermost_heavy_atom_ang": 2.6, "binding_energy_eV": {"r²SCAN": 403.29, "HSE06": 403.34, "PBEsol": 403.3}, "shifts": [{"from": "the substrate's own line", "eV": {"r²SCAN": 2.87, "HSE06": 2.9, "PBEsol": 2.75}, "initial-state_part_in_r²SCAN_eV": 1.84, "final-state_part_in_r²SCAN_eV": 1.03}, {"from": "free N2H4's N bonded to 2 H and N", "eV": {"r²SCAN": -2.67, "HSE06": -2.66, "PBEsol": -2.7}, "initial-state_part_in_r²SCAN_eV": -0.67, "final-state_part_in_r²SCAN_eV": -2.0}], "in_r²SCAN": {"bader_charge_without_and_with_the_hole_e": [-0.8, -0.94], "species'_gain_of_bader_electrons_with_the_hole": 0.2, "correction_for_the_hole's_images_already_included_eV": 2.44}}, {"line": "N 1s", "atom": "N5", "which_is": "surface N bonded to Si, and to W of the species", "atoms_like_it_with_itself": 1, "bond_lengths_ang": {"Si": [1.73], "species W": [1.78]}, "hydrogen_bonds": ["accepted from N, 1.76 Å from the H"], "height_over_the_clean_face's_outermost_heavy_atom_ang": 0.0, "binding_energy_eV": {"r²SCAN": 400.46, "HSE06": 400.54, "PBEsol": 400.65}, "shifts": [{"from": "the substrate's own line", "eV": {"r²SCAN": 0.04, "HSE06": 0.11, "PBEsol": 0.1}, "initial-state_part_in_r²SCAN_eV": 0.51, "final-state_part_in_r²SCAN_eV": -0.47}], "in_r²SCAN": {"bader_charge_without_and_with_the_hole_e": [-1.57, -1.31], "correction_for_the_hole's_images_already_included_eV": 2.27}}, {"line": "N 1s", "atom": "N6", "which_is": "surface N bonded to 2 H and 2 Si", "atoms_like_it_with_itself": 1, "bond_lengths_ang": {"H": [1.05, 1.05], "Si": [1.81, 1.82]}, "hydrogen_bonds": ["donated to N, 1.96 Å from the H", "donated to N, 1.76 Å from the H"], "height_over_the_clean_face's_outermost_heavy_atom_ang": -1.4, "binding_energy_eV": {"r²SCAN": 402.85, "HSE06": 402.92, "PBEsol": 402.8}, "shifts": [{"from": "the substrate's own line", "eV": {"r²SCAN": 2.43, "HSE06": 2.48, "PBEsol": 2.25}, "initial-state_part_in_r²SCAN_eV": 1.97, "final-state_part_in_r²SCAN_eV": 0.46}], "in_r²SCAN": {"bader_charge_without_and_with_the_hole_e": [-1.85, -1.55], "correction_for_the_hole's_images_already_included_eV": 2.05}}], "agreement_of_the_functionals": {"shifts_whose_sign_they_agree_on": 7, "shifts_whose_sign_they_disagree_on": 0, "other_shifts_within_0.1_eV_of_zero_in_one_or_more": 1, "their_mean_span": "0.18 eV, or 5% of the shifts' mean size"}, "clean_face's_top_atoms'_binding_energies_in_r²SCAN_eV": ["N bonded to 2 H and Si, 0.0 Å deep: 402.16", "N bonded to H and 2 Si, 1.5 Å deep: 400.95", "N bonded to 3 Si, 1.2 Å deep: 400.59", "N bonded to 3 Si, 2.9 Å deep: 400.64"], "structure": {"about": "In Å, with z along the outward normal. The atoms with lines are numbered, and the rest of the species and the slab's nearest atoms follow.", "cell_ang": [[13.158, 0.0, 0.0], [-6.579, 11.395, 0.0], [0.0, 0.0, 23.0]], "atoms": ["W1 0.00 0.00 0.00", "Cl2 -2.07 -1.00 0.56", "N3 -0.85 1.60 0.72", "N4 -0.39 2.94 0.90", "N5 -0.02 0.08 -1.77", "N6 0.26 -2.25 -3.18", "Cl 2.08 1.03 0.51", "Cl 1.00 -2.06 0.66", "H -1.85 1.58 0.89", "H 0.62 2.89 0.82", "H -0.57 3.20 1.87", "H 1.12 -2.53 -2.66", "H -0.11 -1.50 -2.53", "Si -0.43 1.04 -3.15", "Si 0.75 -1.36 -4.67", "Si -0.86 -3.69 -3.15", "H -1.30 3.64 -0.87", "H 2.00 3.34 -0.91", "H 2.35 0.65 -2.47", "H 1.80 -3.89 -0.96", "H -3.26 0.10 -1.55", "N 0.25 -4.98 -3.03", "N 2.45 -1.20 -4.53", "N -1.74 -3.55 -4.62", "N -2.12 1.23 -3.24", "N -0.02 0.16 -4.61", "N 0.24 2.60 -3.02", "N -1.79 -3.64 -1.72", "H 4.14 0.81 -1.49", "N 0.23 -2.21 -6.08", "H -2.46 -2.89 -1.62", "N 2.34 -3.81 -1.81", "Si 1.96 -4.78 -3.16", "H -4.71 -0.34 -0.92", "N 2.43 -3.98 -4.63"]}, "run_times": ["the ground state of a slab in VASP, in PBEsol and then r²SCAN and then HSE06, with its answer to a field (167 atoms): 3,111 s on 16 vCPUs (AMD EPYC).", "a core hole of a slab in VASP, in PBEsol and then r²SCAN and then HSE06, 6 runs (167 atoms): 2,063 to 2,834 s each on 16 vCPUs (AMD EPYC, Intel Xeon)."]}